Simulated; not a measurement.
{"formula": "Ba2SrGa2O6", "space_group": "I4/mmm", "property": "band gap", "method": {"name": "HSE06, without phonons or spin–orbit coupling, but for the values that name the coupling", "program": "dft", "known_error": "In our tests on 31 oxides and halides of Zn, Cd, Ga, In, Ge, Sn or Sb, HSE06's gap was nearly always narrower than the measured one, by 0.55 eV on average."}, "notes": ["Coordinates of k are in the reciprocal axes of the conventional cell."], "values": {"band_gap_eV": 2.65, "gap_type": "indirect", "valence_top_at": "zone-boundary point k = (0.5, 0.5, 0.5)", "conduction_bottom_at": "Γ", "least_direct_gap_eV": 3.23, "least_direct_gap_at": "Γ", "band_gap_with_spin_orbit_eV": 2.65}, "structure": {"cell": {"a": 3.93, "c": 20.93}, "sites": [["Ba", "4e", 0, 0, 0.1798], ["Sr", "2a", 0, 0, 0], ["Ga", "4e", 0, 0, 0.401], ["O", "4e", 0, 0, 0.3111], ["O", "8g", 0, 0.5, 0.0804]], "relaxed_in": "r²SCAN", "starting_structure": "a calculated one from the Open Quantum Materials Database"}, "ground_state": {"method": "r²SCAN", "program": "dft", "energy_above_hull_meV_per_atom": 47, "band_gap_eV": 1.61, "magnetic_order": "none"}, "notes_on_the_results": {"notes": ["Spin–orbit coupling doesn't change the gap in r²SCAN on this structure, and so is taken not to change HSE06's."]}, "run_times": {"this_property": ["HSE06 single point with band energies (11 atoms, 64 k-points, bands at 1 k-point): 18 s on 16 vCPUs (AMD EPYC).", "r²SCAN+SOC single point with band energies (11 atoms, 64 k-points, with a search for the band edges over many further k-points): 16 s on 16 vCPUs (AMD EPYC).", "Together these used 9.1 vCPU-minutes.", "Of these, the runs added for a study of the band edges with spin–orbit coupling (methods run: r²SCAN+SOC) used 4.3 vCPU-minutes.", "A calculation may also rest on runs that weren't added for it."]}}